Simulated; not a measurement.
{"formula": "La2Rh3Ge", "space_group": "R-3m", "property": "Bader charges", "method": {"name": "r²SCAN, with Bader's analysis of the density", "program": "our DFT code", "known_error": "In our tests on over 100 crystals, our DFT code's and VASP's mean charges of an element differed by 0.01 e in the median, and by about 0.3 e at most, in perchlorates, where our DFT code's match a calculation with all the electrons."}, "notes": ["A Bader charge is not an oxidation state: in a salt it's usually smaller, and in an alloy it also counts how the atoms share the space.", "Our own script averages the atoms' charges, and gives any maximum of the density on a bond between two like atoms of a non-metal or metalloid to those atoms.", "Electrons between the atoms, as in an electride, count as an atom's unless the density has a maximum there."], "values": {"mean_charges_e": {"La": 1.32, "Rh": -0.81, "Ge": -0.23}, "mean_basin_volumes_Å3": {"La": 19.8, "Rh": 19.3, "Ge": 16.5}}, "structure": {"cell": {"a": 5.73, "c": 12.011}, "sites": [["La", "6c", 0, 0, 0.3681], ["Rh", "9d", 0.5, 0, 0.5], ["Ge", "3a", 0, 0, 0]], "relaxed_in": "r²SCAN", "starting_structure": "a calculated one from the Open Quantum Materials Database"}, "ground_state": {"method": "r²SCAN", "program": "our DFT code", "energy_above_hull_meV_per_atom": 16, "magnetic_order": "none"}, "run_times": {"this_property": ["Our DFT code, r²SCAN single point with Bader charges (6 atoms, 784 k-points): 18 s on 4 vCPUs (AMD EPYC)."]}}